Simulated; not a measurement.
{"formula": "VFeCoSn", "space_group": "F-43m", "property": "optical response and colour of a metal", "method": {"name": "r²SCAN", "program": "dft", "known_error": "In our tests on 21 metals, its reflectance near 633 nm missed the measured one by 4 percentage points in the median, but by 19 to 28 in copper, TiN and AuAl₂, and in an earlier test by 38 in VN."}, "notes": ["The spectrum is that of independent particles, without local fields or spin–orbit coupling. The free electrons' damping isn't calculated, but taken as 0.1 eV. The transitions between bands are smeared by 0.1 eV, and their lifetimes, which would smooth peaks and dips, are left out.", "A reflectance is a flat surface's at normal incidence, and the colour is that of its mirror reflection in daylight. They and ε are means over polarisations. The film is free-standing and has that mean ε, and the sunlight is AM1.5G. The sphere is far smaller than the wavelength, and a value for a range is a mean over photon energy. The dip is the lowest clear local minimum from 390 to 750 nm, and its place is only rough.", "These are the figures of the magnetic order that is given, and can change much with that order. The plasma energy and colour can be far off if the moments are false.", "The lowest plasmon is taken as the first energy at which ε₁ rises through zero with an ε₂ under 2, or under 5 if that zero is sharp. The strongest peak of energy loss can lie far higher. Over 8 eV ε₁ often grazes zero, so the plasmon can be many eV wide, and another zero could have counted. Its energy hasn't been tested against measurement.", "The remaining notes are on the crystal's structure and ground state.", "r²SCAN puts the magnetic metals Cr, Fe and Co too low in energy beside many of their compounds, so one that has been made can seem unstable, most of all where that element is among its competing phases. r²SCAN puts grey tin, the reference for Sn, about 0.1 eV per atom too far below white tin, the metal (against the real difference in Mehl et al., arXiv:2010.07168). So a metal's formation energy can be about 0.1 eV too high for each Sn atom, as our fit to measured intermetallics also finds, with a wide scatter. That changes its energy above the hull only where elemental Sn is a competing phase.", "r²SCAN can give a metal moments that are too large, or that the real one lacks, and can choose the wrong order."], "caution": "The crystal's structure or ground state is in some doubt; see the notes after the results.", "structure": {"cell": {"a": 5.997}, "sites": [["V", "4a", 0, 0, 0], ["Fe", "4c", 0.25, 0.25, 0.25], ["Co", "4d", 0.75, 0.75, 0.75], ["Sn", "4b", 0.5, 0.5, 0.5]], "relaxed_in": "r²SCAN", "starting_structure": "a calculated one from the Alexandria database"}, "values": {"unscreened_plasma_energy_of_free_electrons_eV": 2.7, "lowest_plasmon_eV": 19.31, "interband_onset_eV": null, "reflectance_percent": {"450 nm": 52, "550 nm": 51, "633 nm": 57, "650 nm": 58}, "permittivity_at_633_nm": {"ε1": -0.07, "ε2": 25}, "dip_in_reflectance": {"wavelength_nm": 560, "reflectance_percent": 51}, "interband_ε2": {"0.5 eV": 17, "0.75 eV": 27, "1 eV": 42, "1.25 eV": 42, "1.5 eV": 32, "2 eV": 23, "3 eV": 19, "5 eV": 8.5}, "plasmonic_quality_−ε1/ε2_at_633_nm": 0.0, "colour_CIELAB": {"L*": 78, "a*": 1, "b*": -1, "C*": 2}, "sunlight_absorbed_by_an_opaque_piece_percent": 43, "daylight_through_a_10_nm_film_percent": 20, "absorption_of_a_small_sphere_in_water_um2_per_um3": {"400 to 700 nm": 12, "700 to 1350 nm": 3.6}, "mean_interband_ε2_from_800_to_2500_nm": 35}, "ground_state": {"method": "r²SCAN", "program": "dft", "energy_above_hull_meV_per_atom": 186, "magnetic_order": "ferrimagnetic", "kind_of_order_is_decided_in_this_method": false}, "notes_on_the_results": {"notes": ["The mean ε₁ first rises through zero at 0.40 eV, but with an ε₂ of 31 that is too damped to count as a plasmon. The lowest zero that is sharp, or has little loss, is the plasmon at 19.31 eV.", "Up to 8 eV, the mean ε₂ of the transitions between bands has local peaks of 54 at 1.1 eV and 8.3 at 7.4 eV. It is already over 1 at 0.3 eV, the lowest energy that is looked at, so no onset is given. A clear window, in which it stays under 1 just above the plasmon, is looked for only where the plasmon lies under 5 eV.", "The absorption of a small sphere of it in water has no strong, clear peak between 0.5 and 5 eV, but rises to 59 μm² per μm³ by 5 eV. The sphere's plasmon needs ε₁ near −3.5 and a small ε₂.", "The remaining notes are on the crystal's structure and ground state.", "The magnetic order is undecided, since the lowest states are too close to rank with confidence."]}, "run_times": {"this_property": ["r²SCAN single point with independent-particle optics (4 atoms, 16×16×16 k-mesh, 65 bands, k·p interpolation between the k-points, spin-polarised): 1.8 min on 4 vCPUs (AMD EPYC)."]}}